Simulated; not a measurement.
{"formula": "Hf4ZnSnN2", "space_group": "P-6m2", "property": "electric field gradients and quadrupole couplings", "method": {"name": "r²SCAN", "program": "dft", "known_error": "In our tests on 74 crystals, 83 quadrupole couplings of various elements lay typically 10% from the measured ones, and within 25% four times in five, though small ones can be far off."}, "notes": ["The gradients are for atoms at rest. Vzz is the tensor's principal value of largest size. A coupling is the size of eQVzz/h, for the isotope's tabulated quadrupole moment Q (Stone, IAEA, INDC(NDS)-0833, 2021). A site's number counts its element's sites in the structure's order.", "Spin–orbit coupling is left out, which can move the gradients at and beside Hf and Sn. In our tests it moved some heavy elements' by next to nothing, and Bi's in Bi₂Se₃ by over half."], "caution": "Some of these results are doubtful; see the notes after them.", "structure": {"cell": {"a": 3.241, "c": 14.109}, "sites": [["Hf", "2g", 0, 0, 0.3312], ["Hf", "2h", "1/3", "2/3", 0.1551], ["Zn", "1a", 0, 0, 0], ["Sn", "1d", "1/3", "2/3", 0.5], ["N", "2i", "2/3", "1/3", 0.2405]], "relaxed_in": "r²SCAN", "starting_structure": "a calculated one from the Open Quantum Materials Database"}, "values": {"sites": {"Hf1": {"Vzz_1e21_V_per_m2": 6.98, "asymmetry": 0.0, "isotope": "177Hf", "quadrupole_coupling_size_MHz": 568, "highest_NQR_line_MHz": 122}, "Hf2": {"Vzz_1e21_V_per_m2": 9.08, "asymmetry": 0.0, "isotope": "177Hf", "quadrupole_coupling_size_MHz": 740, "highest_NQR_line_MHz": 159}, "Zn": {"Vzz_1e21_V_per_m2": -11.1, "asymmetry": 0.0, "isotope": "67Zn", "quadrupole_coupling_size_MHz": 32.8, "highest_NQR_line_MHz": 9.84}, "Sn": {"Vzz_1e21_V_per_m2": -23.8, "asymmetry": 0.0}, "N": {"Vzz_1e21_V_per_m2": -0.28, "asymmetry": 0.0, "Vzz_axis": "along c", "isotope": "14N", "quadrupole_coupling_size_MHz": 0.139, "highest_NQR_line_MHz": 0.105}}}, "ground_state": {"method": "r²SCAN", "program": "dft", "energy_above_hull_meV_per_atom": 98, "magnetic_order": "none"}, "notes_on_the_results": {"notes": ["By Löwdin's projections, N's p orbital along the axis of Vzz holds 1.40 electrons, and the two across it 1.39 each on average. These counts move charge from anions to cations, so they compare only between sites with like neighbours, and to about 0.03 electron. In our tests an imbalance of under 0.2 electron followed the gradient poorly.", "At Hf1, Hf2, Zn and Sn, a coarser mesh of k-points may change the gradient by up to a quarter, or by 0.04 × 10²¹ V/m² where it is small."]}, "run_times": {"this_property": ["r²SCAN single point with electric field gradients (8 atoms, 3,750 k-points): 32 s on 16 vCPUs (AMD EPYC).", "r²SCAN single point with electric field gradients (8 atoms, 2,000 k-points): 48 s on 4 vCPUs (AMD EPYC).", "r²SCAN single point (8 atoms, 900 k-points): 39 s on 4 vCPUs (AMD EPYC).", "Together these used 14 vCPU-minutes."]}}